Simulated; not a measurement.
{"formula": "RbCdVCl6", "space_group": "C2", "property": "altermagnetism and spin splitting", "method": {"name": "r²SCAN+U+rVV10 (U = 1 eV on V)", "program": "dft", "known_error": "Its classing of a given order agreed with a second analysis for all 137 antiferromagnets in our tests, so it is as sure as the calculated order and structure."}, "notes": ["These values belong to the calculated collinear order, which may well not be the real one, and another order would have others.", "The remaining notes are on the crystal's structure and ground state.", "The crystal's structure is within 0.1 Å of space group P312.", "In our tests on five chlorides and bromides, the gap in r²SCAN with a U was up to 1.5 eV too narrow.", "r²SCAN+U+rVV10 can choose the wrong magnetic order, or give one to a crystal that really has none.", "With a U, an order of the d orbitals can distort a crystal far more than it really does."], "caution": "The crystal's structure or ground state is in some doubt; see the notes after the results.", "values": {"is_altermagnet": false, "largest_spin_moment_within_a_sphere_μB": 1.75}, "structure": {"cell": {"a": 6.534, "b": 11.366, "c": 7.077, "beta": 90.28}, "sites": [["Rb", "2a", 0, 0, 0], ["Cd", "2b", 0, 0.3337, 0.5], ["V", "2b", 0, 0.6671, 0.5], ["Cl", "4c", 0.1228, 0.5124, 0.7032], ["Cl", "4c", 0.1647, 0.8072, 0.7004], ["Cl", "4c", 0.2015, 0.1771, 0.6971]], "relaxed_in": "r²SCAN+U+rVV10 (U = 1 eV on V)", "starting_structure": "a calculated one from the Alexandria database"}, "ground_state": {"method": "r²SCAN+U+rVV10", "program": "dft", "energy_above_hull_meV_per_atom": 34, "magnetic_order": "antiferromagnetic"}, "notes_on_the_results": {"notes": ["In the calculated order, spins are parallel out to 6.53 Å, and opposed in all of the V–V pairs at 6.55 Å and in all at 7.08 Å. The real crystal's pattern can be another.", "It isn't an altermagnet, since a translation takes one spin's atoms to the other's, which makes the two spins' bands the same at every k-point. None of the orders that were searched is one.", "The remaining notes are on the crystal's structure and ground state.", "The crystal's relaxation began in space group P312 with 9 atoms in the primitive cell, and didn't keep that symmetry."]}}